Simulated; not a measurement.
{"formula": "BaSiP2", "space_group": "I-42d", "property": "band gap under pressure", "method": {"name": "r²SCAN+rVV10, from cells of slightly less and more volume with the shape and atoms relaxed, at 0 K", "program": "dft", "known_error": "In our tests of r²SCAN on nine mostly stiff crystals without moments, the gap's dE/d ln V was on average 1.0 eV from the measured one and its dE/dP 7 meV per GPa, though a soft crystal's error per GPa can be many times that."}, "caution": "The crystal's structure or ground state is in some doubt; see the notes after the results.", "values": {"gap_slope_with_pressure_meV_per_GPa": -89.6, "gap_slope_with_log_volume_eV": 4.97, "least_direct_gap_slope_with_log_volume_eV": 4.97, "hydrostatic_bulk_modulus_GPa": 55.5}, "structure": {"cell": {"a": 7.07, "c": 7.798}, "sites": [["Ba", "4a", 0, 0, 0], ["Si", "4b", 0, 0, 0.5], ["P", "8d", 0.355, 0.25, 0.125]], "relaxed_in": "r²SCAN+rVV10", "starting_structure": "a calculated one from the Alexandria database"}, "ground_state": {"method": "r²SCAN+rVV10", "program": "dft", "energy_above_hull_meV_per_atom": 38, "band_gap_eV": 0.99, "magnetic_order": "none"}, "notes_on_the_results": {"notes": ["With 2% less and more volume (steps of 0.02 in ln V), and the shape and atoms relaxed, the pressure changes by +1.15 and −1.06 GPa, which is a bulk modulus of 55.5 GPa. Each 1% of volume changes a by 0.17% and c by 0.66%.", "The r²SCAN+rVV10 gap changes by −101 meV when squeezed and by +98 meV when stretched, so dE/d ln V is 4.97 eV and dE/dP is −89.6 meV per GPa.", "The gap stays direct, so the least direct gap has nearly the same slope.", "The remaining notes are on the crystal's structure and ground state.", "The crystal lies 38 meV per atom above another structure of this formula, one from Alexandria in space group C2/c.", "At its size, the gap in r²SCAN+rVV10 is typically 20 to 40% too narrow, by our tests, and can be under half the real one."]}, "run_times": {"this_property": ["r²SCAN+rVV10 relaxation in a fixed cell, 5 runs (8 atoms, 192 k-points): from 4 s (1 step) to 10 s (3 steps) on 16 vCPUs, summing to 32 s.", "r²SCAN+rVV10 single point with band energies, 3 runs (8 atoms, bands at 37 k-points): from 11 s (75 k-points) to 12 s (5×5×5 k-mesh) on 4 vCPUs (AMD EPYC), summing to 35 s.", "Together these used 11 vCPU-minutes."]}}